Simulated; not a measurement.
{"conductor": "Rh (fcc)", "boundary": "Σ9 (221)[1-10] symmetric tilt boundary", "disorientation_deg": 38.9, "guest": "Mo", "series": ["The resistance that guests add to the Σ9 (221)[1-10] symmetric tilt boundary of Rh (fcc)", "The resistance that Mo adds to conductors' grain boundaries"], "method": "Landauer transmission at zero bias between two semi-infinite perfect crystals, from plane-wave PAW DFT in our DFT code, in r²SCAN, PBEsol and LAK (the meta-GGA of Lebeda, Aschebrock and Kümmel), all on one structure. The junction's potential comes from a slab of 78 atoms, with about 15 Å or more of each crystal, k-points that span 38 Å or more, a Gaussian smearing of 0.1 eV and no search for lower electronic states. Each crystal's potential comes from a bulk run of its own. The plane waves fade out smoothly around 450 eV in r²SCAN, 360 eV in PBEsol and 570 eV in LAK. The conductance per area, G, is averaged over the electrons' energies at 300 K, with the atoms at rest, and is summed over 766 inequivalent k-points in r²SCAN, which the program refined. With G₁ and G₂ the perfect crystals' ballistic conductances, the specific resistance is 1/G − (1/G₁ + 1/G₂)/2, a formula that takes the arriving electrons' directions to be randomised. 1 fΩ m² is 10⁻¹⁵ Ω m². Those sizes and methods are of the cell with 4.62 guests per nm². The clean boundary has the same cutoffs, in its own repeat.", "structure_found_by": "The clean boundary is flat, ordered and at 0 K. 1,850 trials on interatomic potentials, ranked by the learned potential PET-MAD, proposed its forms. r²SCAN relaxed the best in a periodic bicrystal, whose boundaries are about 12 Å apart, and this is the lowest that ended soundly, or the simplest that ties with it. It was then set between two perfect crystals at r²SCAN's lattice, which were held at the offset of that bicrystal's grains, and r²SCAN relaxed the 19 Å between them again, in a slab with about 7 Å or more of each. At 1.15 guests per nm², a learned potential proposed the guest's sites, r²SCAN relaxed 6 of them, and the lowest sound one was taken. Each denser cell starts from that site in a smaller repeat, with no new search, so it needn't be the lowest form at its coverage, and whether it would form wasn't calculated. Every cell was relaxed as a bicrystal with guests at one of its two boundaries, whose grains could part and slide, and then between perfect crystals as the clean one was. The guests are an ordered array, and not a random one. The dilute guest had no moment over 0.1 μB, so no cell has spin.", "tests": "On 15 ordered grain boundaries in 11 conductors, 25 Å of each crystal in the slab changed the resistance by at most 0.5%. Relaxing a region about 10 Å thicker around each of those boundaries changed its resistance by at most 2%. As a second code, SIESTA with TBtrans repeated 200 of our smaller ordered boundaries in PBEsol, on the same structures and by the same formula. Of those, 95 had a guest, and 183 were drawn at random. It gave no result on 2 more. Our DFT code's whole resistance differed from SIESTA's by a median 1.3%, and by at most 20%. In seven null tests, in which the guest was the host's own atom in a shaken supercell, the resistance came within 1.5% of the clean boundary's, and our margin for a real change is twice that. Without the refined run, what the guests add in the main method moved by a median 0.2% of the clean boundary's resistance, and by at most 3%, in 51 cells of 19 cases. A null test at copper's coherent twin was then 3.6% off, so without that run the margin is 7% at a boundary that reflects under a tenth.", "lab_check": "We found no usable measurement of what a known amount of an impurity adds to a boundary's resistance. On elemental metals' clean boundaries this method missed its lab check, as in earlier studies, since real polycrystals resisted up to several times as much.", "the_dilute_site": {"about": "In r²SCAN, PBEsol and RPBE, on r²SCAN's structures, scaled to each method's lattice, at a fixed length and at 0 K. A negative energy favours the boundary over the guest's lowest site in the bulk. In 20 tests, twice the area moved such an energy by about 0.04 eV on average (3 to 6% of the mean size), and by 0.2 eV at most. The lab check above isn't of these energies.", "sort": "in place of Rh", "distance_from_the_boundary's_plane_A": 3.55, "segregation_energy_eV": {"r²SCAN": -0.17, "PBEsol": -0.16, "RPBE": -0.15}}, "by_coverage": [{"guests_per_nm2": 1.15, "guests'_spacing_along_their_rows_and_between_those_A": [9.7, 9.0], "doubts": ["Some of these results are doubtful; see the notes after them."], "results": {"r²SCAN": {"specific_resistance_fOhm_m2": 0.45, "conductance_per_fOhm_m2": 1.12, "perfect_crystal's_ballistic_conductance_per_fOhm_m2": 2.26, "percent_of_channels_reflected": 50.4, "program's_estimate_of_the_k_sum's_error_in_the_conductance_percent": 0.8}, "PBEsol": {"specific_resistance_fOhm_m2": 0.453, "conductance_per_fOhm_m2": 1.114, "perfect_crystal's_ballistic_conductance_per_fOhm_m2": 2.24, "percent_of_channels_reflected": 50.4, "program's_estimate_of_the_k_sum's_error_in_the_conductance_percent": 0.8}, "LAK": {"specific_resistance_fOhm_m2": 0.442, "conductance_per_fOhm_m2": 1.134, "perfect_crystal's_ballistic_conductance_per_fOhm_m2": 2.27, "percent_of_channels_reflected": 50.1, "program's_estimate_of_the_k_sum's_error_in_the_conductance_percent": 0.9}}, "clean_boundary's_specific_resistance_fOhm_m2": {"r²SCAN": 0.404, "PBEsol": 0.407, "LAK": 0.397}, "added_resistance_fOhm_m2": {"r²SCAN": 0.046, "PBEsol": 0.045, "LAK": 0.045}, "added_as_percent_of_the_clean": {"r²SCAN": 11, "PBEsol": 11, "LAK": 11}, "agreement": "All 3 methods with a value have it raise the resistance, by 11%.", "in_r²SCAN": {"guest's_neighbours_within_1.25_times_its_shortest_bonds_A": {"Rh": [2.62, 2.65, 2.65, 2.67, 2.67, 2.67, 2.67, 2.67, 2.67, 2.72, 2.72, 2.72]}, "widening_over_the_clean_boundary_A": 0.01, "grains'_slide_from_the_start_A": 0.02, "largest_change_in_a_distance_under_3.5_A_from_the_start_A": 0.02, "guest's_Bader_charge_e": 1.1}, "notes_on_the_results": {"doubts": ["In r²SCAN and PBEsol and LAK this cell or the clean one lacks the second, refined self-consistent run, so their difference is less sure."]}}, {"guests_per_nm2": 2.31, "guests'_spacing_along_their_rows_and_between_those_A": [5.4, 8.1], "doubts": ["Some of these results are doubtful; see the notes after them."], "results": {"r²SCAN": {"specific_resistance_fOhm_m2": 0.503, "conductance_per_fOhm_m2": 1.057, "perfect_crystal's_ballistic_conductance_per_fOhm_m2": 2.26, "percent_of_channels_reflected": 53.1, "program's_estimate_of_the_k_sum's_error_in_the_conductance_percent": 0.8}, "PBEsol": {"specific_resistance_fOhm_m2": 0.503, "conductance_per_fOhm_m2": 1.054, "perfect_crystal's_ballistic_conductance_per_fOhm_m2": 2.24, "percent_of_channels_reflected": 53.0, "program's_estimate_of_the_k_sum's_error_in_the_conductance_percent": 0.8}, "LAK": {"specific_resistance_fOhm_m2": 0.497, "conductance_per_fOhm_m2": 1.068, "perfect_crystal's_ballistic_conductance_per_fOhm_m2": 2.27, "percent_of_channels_reflected": 53.1, "program's_estimate_of_the_k_sum's_error_in_the_conductance_percent": 0.8}}, "clean_boundary's_specific_resistance_fOhm_m2": {"r²SCAN": 0.404, "PBEsol": 0.407, "LAK": 0.397}, "added_resistance_fOhm_m2": {"r²SCAN": 0.099, "PBEsol": 0.096, "LAK": 0.1}, "added_as_percent_of_the_clean": {"r²SCAN": 24, "PBEsol": 23, "LAK": 25}, "agreement": "All 3 methods with a value have it raise the resistance, by 23% to 25%.", "in_r²SCAN": {"guest's_neighbours_within_1.25_times_its_shortest_bonds_A": {"Rh": [2.62, 2.65, 2.65, 2.67, 2.67, 2.67, 2.67, 2.69, 2.69, 2.72, 2.72, 2.73]}, "widening_over_the_clean_boundary_A": 0.02, "grains'_slide_from_the_start_A": 0.03, "largest_change_in_a_distance_under_3.5_A_from_the_start_A": 0.06, "guest's_Bader_charge_e": 1.1}, "notes_on_the_results": {"doubts": ["In r²SCAN and PBEsol and LAK this cell or the clean one lacks the second, refined self-consistent run, so their difference is less sure."]}}, {"guests_per_nm2": 4.62, "guests'_spacing_along_their_rows_and_between_those_A": [2.7, 8.1], "doubts": ["Some of these results are doubtful; see the notes after them."], "results": {"r²SCAN": {"specific_resistance_fOhm_m2": 0.608, "conductance_per_fOhm_m2": 0.9508, "perfect_crystal's_ballistic_conductance_per_fOhm_m2": 2.26, "percent_of_channels_reflected": 57.8, "program's_estimate_of_the_k_sum's_error_in_the_conductance_percent": 0.8}, "PBEsol": {"specific_resistance_fOhm_m2": 0.607, "conductance_per_fOhm_m2": 0.9501, "perfect_crystal's_ballistic_conductance_per_fOhm_m2": 2.24, "percent_of_channels_reflected": 57.6, "program's_estimate_of_the_k_sum's_error_in_the_conductance_percent": 0.8}, "LAK": {"specific_resistance_fOhm_m2": 0.602, "conductance_per_fOhm_m2": 0.961, "perfect_crystal's_ballistic_conductance_per_fOhm_m2": 2.28, "percent_of_channels_reflected": 57.8, "program's_estimate_of_the_k_sum's_error_in_the_conductance_percent": 0.8}}, "clean_boundary's_specific_resistance_fOhm_m2": {"r²SCAN": 0.404, "PBEsol": 0.407, "LAK": 0.397}, "added_resistance_fOhm_m2": {"r²SCAN": 0.204, "PBEsol": 0.199, "LAK": 0.205}, "added_as_percent_of_the_clean": {"r²SCAN": 51, "PBEsol": 49, "LAK": 52}, "agreement": "All 3 methods with a value have it raise the resistance, by 49% to 52%.", "in_r²SCAN": {"guest's_neighbours_within_1.25_times_its_shortest_bonds_A": {"Rh": [2.63, 2.66, 2.66, 2.67, 2.67, 2.69, 2.69, 2.71, 2.71, 2.73], "Mo": [2.69, 2.69]}, "widening_over_the_clean_boundary_A": 0.04, "grains'_slide_from_the_start_A": 0.07, "largest_change_in_a_distance_under_3.5_A_from_the_start_A": 0.05, "guest's_Bader_charge_e": 0.94}, "notes_on_the_results": {"doubts": ["In r²SCAN and PBEsol and LAK this cell or the clean one lacks the second, refined self-consistent run, so their difference is less sure."]}}], "the_boundary": {"about": "In r²SCAN, for the clean boundary in the periodic bicrystal. A bond joins atoms within 3.24 Å. An atom is disturbed if its neighbours lie, as a root mean square, over a tenth of the shortest bond from their places in either grain.", "lattice_constants_A": [3.801, 3.801, 3.801], "energy_J_m2": 1.179, "excess_volume_A3_per_A2": 0.27, "repeat's_area_A2": 21.7, "the_boundary's_plane_is": "a glide plane", "disturbed_atoms_per_nm2": 36.9, "net_bonds_missing_per_nm2": 27.7, "shortest_distances_A": {"bicrystal": {"Rh–Rh": 2.49}, "bulk": {"Rh–Rh": 2.69}}}, "structure_at_4.62_guests_per_nm2": {"guest's_place_among_the_atoms_between_counted_from_0": 9, "repeat_in_the_plane_A": [[2.6874, 0.0, 0.0], [0.0, 8.0623, 0.0]], "lower_crystal": {"fills_the_heights_below_A": 2.679, "vectors_A": [[-2.6874, 0.0, 0.0], [0.0, -8.0623, 0.0], [1.3437, 2.2395, 0.6334]], "atoms_A": [["Rh", 2.015, 6.037, 6.163]]}, "atoms_between_A": [["Rh", 0.671, 2.898, 2.992], ["Rh", 2.015, 5.142, 3.618], ["Rh", 0.671, 7.387, 4.273], ["Rh", 2.015, 1.577, 4.882], ["Rh", 0.671, 3.804, 5.536], ["Rh", 2.015, 6.053, 6.184], ["Rh", 0.671, 0.186, 6.83], ["Rh", 2.014, 2.432, 7.418], ["Rh", 0.671, 4.73, 8.08], ["Mo", 2.014, 6.918, 8.768], ["Rh", 0.671, 1.102, 9.302], ["Rh", 2.014, 3.378, 9.956], ["Rh", 0.67, 5.534, 10.644], ["Rh", 2.014, 7.893, 11.215], ["Rh", 0.67, 2.015, 11.789], ["Rh", 2.014, 6.068, 12.89], ["Rh", 0.67, 3.907, 13.435], ["Rh", 2.014, 1.587, 14.032], ["Rh", 0.67, 7.459, 14.699], ["Rh", 2.014, 5.2, 15.347], ["Rh", 0.67, 2.964, 15.963], ["Rh", 2.014, 0.736, 16.583], ["Rh", 0.67, 6.559, 17.23], ["Rh", 2.014, 4.306, 17.86], ["Rh", 0.67, 2.076, 18.49], ["Rh", 2.014, 7.904, 19.129], ["Rh", 0.67, 5.661, 19.746], ["Rh", 2.014, 3.422, 20.392], ["Rh", 0.67, 1.183, 21.019], ["Rh", 2.014, 7.001, 21.657]], "upper_crystal": {"fills_the_heights_above_A": 21.971, "vectors_A": [[2.6874, 0.0, 0.0], [0.0, 8.0623, 0.0], [-1.3437, -2.2395, 0.6334]], "atoms_A": [["Rh", 0.671, 2.081, 18.487]]}}, "run_times": ["r²SCAN relaxation between two leads, in our DFT code (52 atoms): 14 s on one H200.", "r²SCAN relaxation of a bicrystal and its third vector, in our DFT code, 4 runs (76 to 152 atoms): 35 to 187 s each on 32 vCPUs (AMD EPYC, Intel Xeon).", "r²SCAN relaxation between two leads, in our DFT code, 3 runs (52 to 208 atoms): 144 to 293 s each on 32 vCPUs (AMD EPYC, Intel Xeon).", "r²SCAN transmission in our DFT code, 2 runs (78 to 312 atoms): 41 to 240 s each on one H100.", "PBEsol transmission in our DFT code (312 atoms): 221 s on one H100.", "LAK transmission in our DFT code (312 atoms): 258 s on one H100.", "PBEsol transmission in our DFT code, 3 runs (78 to 156 atoms): 831 to 1,800 s each on 32 vCPUs (AMD EPYC, Intel Xeon).", "LAK transmission in our DFT code, 3 runs (78 to 156 atoms): 751 to 1,681 s each on 32 vCPUs (AMD EPYC, Intel Xeon).", "r²SCAN transmission in our DFT code, 2 runs (78 to 156 atoms): 631 to 3,282 s each on 32 vCPUs (AMD EPYC, Intel Xeon).", "r²SCAN relaxation of a bicrystal and its third vector, in our DFT code, 2 runs (38 atoms): 23 to 91 s each on 16 vCPUs (AMD EPYC, Intel Xeon)."]}